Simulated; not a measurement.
{"formula": "PuBr2Cl6", "space_group": "C2/c", "property": "band gap", "method": {"name": "HSE06, without phonons or spin–orbit coupling", "program": "dft", "known_error": "We have no test on such magnets, and in our tests on four magnetic dioxides of actinides HSE06 missed the measured gap by 0.3 eV on average."}, "notes": ["Spin–orbit coupling, which is left out, splits a partly filled f shell, and may change this gap markedly.", "The remaining notes are on the crystal's structure and ground state.", "A partly filled 5f shell has several states in r²SCAN, and a calculation can end in one that is up to 0.1 eV per atom above the lowest, with another gap and another ranking of the magnetic orders.", "r²SCAN puts the filled 5f levels of plutonium too high and the empty ones too low, so the real gap may be much wider than r²SCAN's, as it was by 1.5 to 2 eV in our tests of three dioxides.", "r²SCAN+rVV10 can choose the wrong magnetic order, or give one to a crystal that really has none."], "caution": "The crystal's structure or ground state is in some doubt; see the notes after the results.", "structure": {"cell": {"a": 13.13, "b": 12.013, "c": 7.223, "beta": 98.28}, "sites": [["Pu", "4e", 0, 0.0872, 0.25], ["Br", "8f", 0.1353, 0.4984, 0.1593], ["Cl", "8f", 0.1044, 0.0738, 0.9588], ["Cl", "8f", 0.1205, 0.2254, 0.4139], ["Cl", "8f", 0.1334, 0.3691, 0.91]], "relaxed_in": "r²SCAN+rVV10", "starting_structure": "a calculated one from the Alexandria database"}, "values": {"band_gap_eV": 1.57, "gap_type": "direct", "valence_top_at": "Γ", "conduction_bottom_at": "Γ", "least_direct_gap_eV": 1.57, "band_gap_with_spin_orbit_eV": null}, "ground_state": {"method": "r²SCAN+rVV10", "program": "dft", "energy_above_hull_meV_per_atom": 62, "band_gap_eV": 0.51, "band_gap_with_spin_orbit_eV": 0.64, "magnetic_order": "ferromagnetic", "kind_of_order_is_decided_in_this_method": false}, "notes_on_the_results": {"notes": ["Both edges belong to the majority spin.", "HSE06 with spin–orbit coupling isn't set up here for magnets. The change that the coupling makes in r²SCAN+rVV10 would leave a gap of 1.70 eV, but what it does to this partly filled shell there needn't hold in HSE06.", "The remaining notes are on the crystal's structure and ground state.", "The ground state's moments on plutonium are the spins alone, without the orbital moments that spin–orbit coupling brings. The real moments on plutonium, and their order, may be quite different, or they may vanish.", "The magnetic order is undecided, since the lowest states are too close to rank with confidence."]}, "run_times": {"this_property": ["HSE06 single point with band energies, 2 runs (18 atoms, 18 k-points, bands at 4 k-points, spin-polarised): 4.7 to 7.8 min each on 32 vCPUs (Intel Xeon).", "PBEsol+U single point, 2 runs (18 atoms, 4 k-points, spin-polarised): 24 to 42 s each on 4 vCPUs (Intel Xeon).", "PBEsol+U search for the lowest filling of the orbitals (18 atoms, 4 k-points, spin-polarised, light settings): 2.2 min on 4 vCPUs (Intel Xeon).", "Together these used 6.9 vCPU-hours."]}}